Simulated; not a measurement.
{"formula": "Sc7Fe2Se2", "space_group": "Imm2", "property": "relaxed structure and formation energy", "method": {"name": "r²SCAN", "program": "dft", "known_error": "On magnetic metals in our tests, it missed measured formation enthalpies by 0.08 eV per atom and volumes by 2% on average. Its competing phases and elements may have used any of our builds. Put on one zero, their energies agreed within 0.13 meV per atom in nine of ten, but about one magnetic run in fifty ended in another state."}, "notes": ["A learned potential took the relaxation's first steps, and DFT finished it. No distortion of lower symmetry was looked for, except any that an order of spins or orbitals brings, so the crystal may be unstable against one.", "The hull is built from a list of measured and predicted phases of these elements, in the same method. Most of those were relaxed by a learned potential and then loosely by DFT, which in a few left the potential's cell as it was.", "In our tests the cohesive energies of 22 transition metals missed by 0.4 eV per atom on average, and a compound carries its elements' errors in proportion.", "The states at the Fermi level are averaged over about 0.1 eV.", "A label such as Sc1 counts that element's sites, in the structure's order.", "Our list of phases has no other structure of this formula, so none was compared.", "r²SCAN can give a metal moments that are too large, or that the real one lacks, and can choose the wrong order."], "structure": {"cell": {"a": 3.658, "b": 14.051, "c": 8.565}, "sites": [["Sc", "2a", 0, 0, 0], ["Sc", "4d", 0, 0.1275, 0.4063], ["Sc", "4d", 0, 0.3143, 0.627], ["Sc", "4d", 0, 0.3587, 0.2487], ["Fe", "4d", 0, 0.233, 0.9294], ["Se", "2a", 0, 0, 0.6567], ["Se", "2b", 0, 0.5, 0.7521]], "relaxed_in": "r²SCAN", "before_relaxation": {"source": "a guess, made by putting other elements into a known structure and scaling its cell", "space_group": "Imm2", "cell": {"a": 3.592, "b": 14.233, "c": 8.676}, "sites": [["Sc", "2a", 0, 0, 0], ["Sc", "4d", 0, 0.1282, 0.4159], ["Sc", "4d", 0, 0.3133, 0.6263], ["Sc", "4d", 0, 0.358, 0.261], ["Fe", "4d", 0, 0.2364, 0.9275], ["Se", "2a", 0, 0, 0.6604], ["Se", "2b", 0, 0.5, 0.7601]]}}, "values": {"formation_energy_eV_per_atom": -0.678, "energy_above_hull_meV_per_atom": 35, "cohesive_energy_eV_per_atom": 4.55, "band_gap_eV": 0.0, "states_at_fermi_level_per_eV_per_atom": 0.4, "unenhanced_sommerfeld_coefficient_mJ_per_K2_per_mol_of_atoms": 0.94, "density_g_per_cm3": 4.41, "volume_Å3_per_atom": 20.01, "magnetic_order": "antiferromagnetic", "kind_of_order_is_decided_in_this_method": true, "net_moment_μB_per_formula_unit": 0.0, "dimensions_of_bonding": 3, "is_polar": true, "nearest_neighbours_Å": {"Sc–Fe": 2.58, "Sc–Se": 2.79}, "neighbours": {"Sc1": "3 Se (2 at 2.83 and 1 at 2.94 Å), 2 Fe at 3.33 Å and 10 Sc (4 at 3.37, 4 at 3.45 and 2 at 3.66 Å)", "Sc2": "2 Fe at 2.69 Å, 3 Se (1 at 2.79 and 2 at 2.88 Å) and 9 Sc at 3.12 to 3.66 Å", "Sc3": "3 Fe (2 at 2.58 and 1 at 2.83 Å), 1 Se at 2.82 Å and 10 Sc at 3.12 to 3.66 Å", "Sc4": "3 Fe (2 at 2.72 and 1 at 3.25 Å), 2 Se at 2.81 Å and 10 Sc at 3.22 to 3.66 Å", "Fe": "9 Sc (7 at 2.58 to 2.83 and 2 at 3.25 to 3.33 Å)", "Se1": "7 Sc (2 at 2.79, 4 at 2.81 and 1 at 2.94 Å)", "Se2": "8 Sc (2 at 2.82, 2 at 2.83 and 4 at 2.88 Å)"}, "shortest_distances_of_other_pairs_Å": {"Fe–Fe": 3.66}, "lowest_mixture_of_other_formulas": [{"formula": "ScSe", "space_group": "P6_3/mmc", "share_of_atoms": 0.364, "formation_energy_eV_per_atom": -1.836, "structure_is_by_analogy": true}, {"formula": "Sc", "share_of_atoms": 0.364}, {"formula": "ScFe2", "space_group": "Fd-3m", "share_of_atoms": 0.273, "formation_energy_eV_per_atom": -0.164, "structure_is_from": "the Materials Project"}], "energy_above_that_mixture_meV_per_atom": 35}, "notes_on_the_results": {"notes": ["Through its 1 to 3 Se, each Sc shares a face with 0 to 1 Sc, edges with 0 to 2 Sc, and corners with 7 to 16 Sc (Sc–Se–Sc 66 to 147°). That count leaves out Fe.", "The formation energy is relative to hcp Sc (ferromagnetic in r²SCAN, unlike the real metal; the moments lower that metal by about 40 meV per Sc atom), ferromagnetic bcc Fe and trigonal Se.", "The ScSe in the mixture lies 33 meV per atom below a measured form, which is in space group Fm-3m (COD 1537916)."]}, "run_times": {"relaxation_and_ground_state": ["The learned potential PET-OMat, first guess at the structure, which DFT may not use (11 atoms): 13 s on 4 vCPUs (AMD EPYC).", "r²SCAN single point, 2 runs (11 atoms): 21 s (216 k-points, light settings) and 76 s (60 k-points, spin-polarised) on 4 vCPUs (AMD EPYC).", "r²SCAN single point, 19 runs (spin-polarised): from 13 s (11 atoms, 288 k-points, light settings) to 4.5 min (44 atoms, 96 k-points, light settings) on 16 vCPUs, summing to 26 min.", "r²SCAN relaxation, 2 runs (spin-polarised): 44 s (11 atoms, 216 k-points, 6 steps) and 44 s (22 atoms, 84 k-points, 5 steps) on 16 vCPUs (AMD EPYC).", "r²SCAN single point, 3 runs (11 atoms, spin-polarised, light settings): from 33 s (216 k-points) to 40 s (288 k-points) on 16 vCPUs (AMD EPYC), summing to 1.8 min.", "r²SCAN single point with band energies (22 atoms, 216 k-points, bands at 124 k-points, spin-polarised): 2.5 min on 16 vCPUs (AMD EPYC).", "Together these used 8.7 vCPU-hours."]}}